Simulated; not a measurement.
{"formula": "TmAu3", "space_group": "Pmmn", "property": "relaxed structure and formation energy", "method": {"name": "r²SCAN", "program": "our DFT code", "known_error": "On compounds of trivalent lanthanides with 4f in the core in our tests, it missed measured volumes by 1.5% and five formation enthalpies by 0.1 eV per atom on average. Its competing phases and elements may have used one too. Put on one zero, their energies agreed within 0.13 meV per atom in nine of ten, but about one magnetic run in fifty ended in another state."}, "notes": ["A learned potential took the relaxation's first steps, and DFT finished it. No distortion of lower symmetry was looked for, except any that an order of spins or orbitals brings, so the crystal may be unstable against one.", "The values with spin–orbit coupling rest on a further run, with no atom moved. All the others leave it out. The coupling's change in the states at the Fermi level is from a coarse mesh of k-points, which in our tests left it up to 0.06 per eV per atom off.", "The hull is built from a list of measured and predicted phases of these elements, in the same method. Most of those were relaxed by a learned potential and then loosely by DFT, which in a few left the potential's cell as it was.", "The states at the Fermi level are averaged over about 0.1 eV.", "A label such as Au1 counts that element's sites, in the structure's order.", "Tm is calculated as trivalent, with its 4f electrons held in the core, so their moment and levels are left out. Its PAW file is pslibrary's, regenerated with an added f projector that was set by agreement with VASP.", "Its values with spin–orbit coupling are our DFT code's without it, plus the changes that VASP finds in r²SCAN, since our DFT code can't add it with our PAW files that hold 4f electrons in the core."], "caution": "Some of these results are doubtful; see the notes after them.", "structure": {"origin_choice": 2, "cell": {"a": 4.966, "b": 6.07, "c": 5.083}, "sites": [["Tm", "2a", 0.25, 0.25, 0.1557], ["Au", "2b", 0.25, 0.75, 0.1633], ["Au", "4e", 0.25, 0.5054, 0.6614]], "relaxed_in": "r²SCAN", "before_relaxation": {"source": "a calculated one from the Materials Project", "space_group": "Pmmn", "origin_choice": 2, "cell": {"a": 4.958, "b": 6.078, "c": 5.097}, "sites": [["Tm", "2a", 0.25, 0.25, 0.1543], ["Au", "2b", 0.25, 0.75, 0.1644], ["Au", "4e", 0.25, 0.5051, 0.6612]]}}, "values": {"formation_energy_eV_per_atom": -0.787, "energy_above_hull_meV_per_atom": 0, "band_gap_eV": 0.0, "states_at_fermi_level_per_eV_per_atom": 0.32, "unenhanced_sommerfeld_coefficient_mJ_per_K2_per_mol_of_atoms": 0.75, "density_g_per_cm3": 16.47, "volume_Å3_per_atom": 19.16, "magnetic_order_without_4f_moments": "none", "formation_energy_with_spin_orbit_eV_per_atom": -0.781, "band_gap_with_spin_orbit_eV": 0.0, "states_at_fermi_level_with_spin_orbit_per_eV_per_atom": 0.33, "dimensions_of_bonding": 3, "is_polar": false, "nearest_neighbours_Å": {"Au–Au": 2.94, "Tm–Au": 2.95}, "neighbours": {"Tm": "12 Au at 2.95 to 3.04 Å [anticuboctahedron]", "Au1": "8 Au (2 at 2.94, 2 at 2.95 and 4 at 3.06 Å) and 4 Tm (2 at 2.97 and 2 at 3.04 Å) [anticuboctahedron]", "Au2": "8 Au at 2.94 to 3.10 Å and 4 Tm (1 at 2.95, 1 at 3.00 and 2 at 3.04 Å) [anticuboctahedron]"}, "lowest_mixture_of_other_formulas": [{"formula": "TmAu4", "space_group": "I4/m", "share_of_atoms": 0.625, "formation_energy_eV_per_atom": -0.654, "structure_is_from": "the Materials Project"}, {"formula": "TmAu2", "space_group": "I4/mmm", "share_of_atoms": 0.375, "formation_energy_eV_per_atom": -0.967, "structure_is_from": "the Materials Project"}], "energy_above_that_mixture_meV_per_atom": -16}, "measured": ["Measured: volume 18.83 Å³/atom (diffraction)."], "notes_on_the_results": {"notes": ["The formation energy is relative to hcp Tm (with weak ferromagnetic 5d moments in r²SCAN; another order or stacking of that metal may lie slightly lower) and fcc Au.", "Learned potentials relaxed some other structures of this formula and put them higher, and DFT didn't calculate them, so one may still be lower. The nearest are in space groups Cmcm and Fm-3m, and are estimated to lie about 40 and 65 meV per atom higher.", "The relaxed crystal is itself among the listed phases, one from the Materials Project, and the Materials Project or the COD lists a sample in its space group.", "Formation energies here have false steps from one lanthanide to the next. The energy above the hull mostly cancels these steps. These calculations overstate the lanthanides' contraction. In our r²SCAN tests against measured cells, insulators' volumes were typically 2% too large with Pr or Nd and 1 to 2% too small with Dy to Tm, against 0.5% too large with Y, La or Lu.", "No lower state came from starting with parallel spins."]}, "run_times": {"relaxation_and_ground_state": ["The learned potential PET-OMat, first guess at the structure, which DFT may not use (8 atoms): 9 s on 4 vCPUs (AMD EPYC).", "Our DFT code, r²SCAN single point, 5 runs (8 atoms): from 5 s (200 k-points, light settings) to 23 s (588 k-points) on 4 vCPUs (AMD EPYC), summing to 51 s.", "Our DFT code, r²SCAN relaxation, 2 runs (8 atoms, 5 steps): 9 s (240 k-points) and 11 s (588 k-points) on 16 vCPUs (AMD EPYC).", "Our DFT code, r²SCAN single point with band energies (8 atoms, 300 k-points, bands at 270 k-points): 10 s on 16 vCPUs (AMD EPYC)."]}}